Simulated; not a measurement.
{"formula": "Sr2MgAg4Zn3", "space_group": "P-4m2", "property": "electric field gradients and quadrupole couplings", "method": {"name": "r²SCAN", "program": "dft", "known_error": "In our tests on 74 crystals, 83 quadrupole couplings of various elements lay typically 10% from the measured ones, and within 25% four times in five, though small ones can be far off."}, "notes": ["The gradients are for atoms at rest. Vzz is the tensor's principal value of largest size. A coupling is the size of eQVzz/h, for the isotope's tabulated quadrupole moment Q (Stone, IAEA, INDC(NDS)-0833, 2021). A site's number counts its element's sites in the structure's order."], "caution": "Some of these results are doubtful; see the notes after them.", "structure": {"cell": {"a": 4.435, "c": 11.358}, "sites": [["Sr", "2g", 0, 0.5, 0.2606], ["Mg", "1a", 0, 0, 0], ["Ag", "1c", 0.5, 0.5, 0.5], ["Ag", "1d", 0, 0, 0.5], ["Ag", "2g", 0, 0.5, 0.8573], ["Zn", "1b", 0.5, 0.5, 0], ["Zn", "2g", 0, 0.5, 0.6261]], "relaxed_in": "r²SCAN", "starting_structure": "a calculated one from the Alexandria database"}, "values": {"sites": {"Sr": {"Vzz_1e21_V_per_m2": 1.67, "asymmetry": 0.32, "isotope": "87Sr", "quadrupole_coupling_size_MHz": 12.3, "highest_NQR_line_MHz": 2.04}, "Mg": {"Vzz_1e21_V_per_m2": -0.19, "asymmetry": 0.0, "isotope": "25Mg", "quadrupole_coupling_size_MHz": 0.929, "highest_NQR_line_MHz": 0.279}, "Ag1": {"Vzz_1e21_V_per_m2": 2.76, "asymmetry": 0.0}, "Ag2": {"Vzz_1e21_V_per_m2": 3.2, "asymmetry": 0.0}, "Ag3": {"Vzz_1e21_V_per_m2": -4.83, "asymmetry": 0.86}, "Zn1": {"Vzz_1e21_V_per_m2": -0.48, "asymmetry": 0.0, "Vzz_axis": "along c", "isotope": "67Zn", "quadrupole_coupling_size_MHz": 1.43, "highest_NQR_line_MHz": 0.429}, "Zn2": {"Vzz_1e21_V_per_m2": -2.17, "asymmetry": 0.06, "Vzz_axis": "along c (towards a neighbouring Ag)", "isotope": "67Zn", "quadrupole_coupling_size_MHz": 6.39, "highest_NQR_line_MHz": 1.92}}}, "ground_state": {"method": "r²SCAN", "program": "dft", "energy_above_hull_meV_per_atom": 51, "magnetic_order": "none"}, "notes_on_the_results": {"notes": ["At Zn1, a coarser mesh of k-points changes the gradient by 15%.", "At Sr, Mg, Ag1, Ag2 and Ag3, a coarser mesh of k-points may change the gradient by up to a quarter, or by 0.04 × 10²¹ V/m² where it is small.", "Where the asymmetry is near 1, Vzz's sign and axis say little."]}, "run_times": {"this_property": ["r²SCAN single point with electric field gradients (10 atoms, 1,690 k-points): 36 s on 16 vCPUs (AMD EPYC).", "r²SCAN single point with electric field gradients (10 atoms, 784 k-points): 58 s on 4 vCPUs (AMD EPYC).", "Together these used 13 vCPU-minutes."]}}